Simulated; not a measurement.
{"formula": "BaCaCdBr6", "space_group": "P-31c", "property": "spin–orbit splittings at the band edges", "method": {"name": "r²SCAN with spin–orbit coupling", "program": "dft", "known_error": "In our tests on 11 semiconductors with no atom heavier than tellurium, r²SCAN's split-off energies were typically 5% under the measured ones (in Carrier and Wei, arXiv:cond-mat/0403409), while its gaps are usually too narrow, and its spin splittings have had only one test against measurement (Sakano et al., arXiv:1205.3005)."}, "notes": ["The bands, and so the gap, were made self-consistent with spin–orbit coupling, with no atom moved.", "The crystal has an inversion, which with time reversal keeps every level twofold, so no band's spins are split.", "The remaining notes are on the crystal's structure and ground state.", "The gap of a halide in r²SCAN+rVV10 is typically 25 to 35% too narrow, by our tests."], "structure": {"cell": {"a": 7.269, "c": 13.702}, "sites": [["Ba", "2b", 0, 0, 0], ["Ca", "2c", "1/3", "2/3", 0.25], ["Cd", "2d", "2/3", "1/3", 0.25], ["Br", "12i", 0.0106, 0.3706, 0.6317]], "relaxed_in": "r²SCAN+rVV10", "starting_structure": "a calculated one from the Alexandria database"}, "values": {"r²SCAN_gap_without_the_coupling_eV": 4.25, "r²SCAN_gap_with_the_coupling_eV": 4.13, "valence_top_at": "Γ", "conduction_bottom_at": "Γ", "valence_spin_splitting_meV": 0, "valence_spin_splitting_coefficient_α_eV_Å": 0, "conduction_spin_splitting_meV": 0, "conduction_spin_splitting_coefficient_α_eV_Å": 0}, "ground_state": {"method": "r²SCAN+rVV10", "program": "dft", "energy_above_hull_meV_per_atom": 54, "magnetic_order": "none"}, "notes_on_the_results": {"notes": ["Without the coupling, neither edge is a threefold level that lies clear of the other bands, so no split-off energy is given."]}, "run_times": {"this_property": ["r²SCAN single point, 2 runs (18 atoms): 17 s (32 k-points) and 26 s (75 k-points) on 4 vCPUs (Intel Xeon).", "r²SCAN single point with band energies, 2 runs (18 atoms, 32 k-points): 5 s (bands at 15 k-points) and 11 s (bands at 29 k-points) on 16 vCPUs.", "r²SCAN+SOC single point with band energies (18 atoms, 32 k-points, with a search for the band edges over many further k-points): 24 s on 16 vCPUs (Intel Xeon).", "Together these used 14 vCPU-minutes."]}}